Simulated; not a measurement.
{"formula": "ZrTiW4", "space_group": "F-43m", "property": "optical response and colour of a metal", "method": {"name": "r²SCAN", "program": "dft", "known_error": "In our tests on 21 metals, its reflectance near 633 nm missed the measured one by 4 percentage points in the median, but by 19 to 28 in copper, TiN and AuAl₂, and in an earlier test by 38 in VN."}, "notes": ["The spectrum is that of independent particles, without local fields or spin–orbit coupling. The free electrons' damping isn't calculated, but taken as 0.1 eV. The transitions between bands are smeared by 0.1 eV, and their lifetimes, which would smooth peaks and dips, are left out.", "A reflectance is a flat surface's at normal incidence, and the colour is that of its mirror reflection in daylight. They and ε are means over polarisations. The film is free-standing and has that mean ε, and the sunlight is AM1.5G. The sphere is far smaller than the wavelength, and a value for a range is a mean over photon energy. The dip is the lowest clear local minimum from 390 to 750 nm, and its place is only rough.", "The lowest plasmon is taken as the first energy at which ε₁ rises through zero with an ε₂ under 2, or under 5 if that zero is sharp. The strongest peak of energy loss can lie far higher. Over 8 eV ε₁ often grazes zero, so the plasmon can be many eV wide, and another zero could have counted. Its energy hasn't been tested against measurement."], "values": {"unscreened_plasma_energy_of_free_electrons_eV": 4.57, "lowest_plasmon_eV": 20.62, "interband_onset_eV": null, "reflectance_percent": {"450 nm": 56, "550 nm": 59, "633 nm": 60, "650 nm": 59}, "permittivity_at_633_nm": {"ε1": 7.6, "ε2": 35}, "dip_in_reflectance": {"wavelength_nm": 420, "reflectance_percent": 51}, "interband_ε2": {"0.5 eV": 15, "0.75 eV": 23, "1 eV": 32, "1.25 eV": 38, "1.5 eV": 35, "2 eV": 35, "3 eV": 20, "5 eV": 14}, "colour_CIELAB": {"L*": 81, "a*": -1, "b*": 3, "C*": 3}, "sunlight_absorbed_by_an_opaque_piece_percent": 41, "daylight_through_a_10_nm_film_percent": 13, "absorption_of_a_small_sphere_in_water_um2_per_um3": {"400 to 700 nm": 9.9, "700 to 1350 nm": 3.1}, "mean_interband_ε2_from_800_to_2500_nm": 30}, "structure": {"cell": {"a": 7.54}, "sites": [["Zr", "4a", 0, 0, 0], ["Ti", "4c", 0.25, 0.25, 0.25], ["W", "16e", 0.6249, 0.6249, 0.6249]], "relaxed_in": "r²SCAN", "starting_structure": "a calculated one from the Materials Project"}, "ground_state": {"method": "r²SCAN", "program": "dft", "energy_above_hull_meV_per_atom": 65, "magnetic_order": "none"}, "notes_on_the_results": {"notes": ["The mean ε₁ first rises through zero at 0.64 eV, but with an ε₂ of 23 that is too damped to count as a plasmon. The lowest zero that is sharp, or has little loss, is the plasmon at 20.62 eV.", "Up to 8 eV, the mean ε₂ of the transitions between bands has a local peak of 39 at 1.3 eV. It is already over 1 at 0.3 eV, the lowest energy that is looked at, so no onset is given. A clear window, in which it stays under 1 just above the plasmon, is looked for only where the plasmon lies under 5 eV.", "The absorption of a small sphere of it in water has no strong, clear peak between 0.5 and 5 eV, but rises to 38 μm² per μm³ by 5 eV. The sphere's plasmon needs ε₁ near −3.5 and a small ε₂."]}, "run_times": {"this_property": ["r²SCAN single point with independent-particle optics (6 atoms, 8×8×8 k-mesh, 104 bands, k·p interpolation between the k-points): 43 s on 4 vCPUs (Intel Xeon Platinum 8488C)."]}}